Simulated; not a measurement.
{"formula": "CdTe", "space_group": "F-43m", "property": "the thermal expansion, the Grüneisen parameter, and the volume and bulk modulus when warm", "method": {"name": "quasi-harmonic phonons, starting from the crystal as relaxed in r²SCAN+rVV10", "program": "The DFT code; the learned potential PET-OMAD; the learned potential PET-MAD; the learned potential PET-OMat", "settings": {"functional": "r2SCAN", "axes": false}, "run_in": "r²SCAN+rVV10", "by_quantity": ["bulk modulus: r²SCAN+rVV10, Reuss's bound at 300 K", "Grüneisen parameter, linear thermal expansion: r²SCAN+rVV10, quasi-harmonic to first order, at 300 K", "heat capacity: r²SCAN+rVV10, quasi-harmonic to first order, at constant pressure, with the electrons' part, if any, at 300 K", "mean linear thermal expansion: r²SCAN+rVV10, quasi-harmonic to first order"], "in_general": "Phonons at a few wavevectors are calculated with the crystal pulled and pushed, after relaxing it in the chosen functional. Grüneisen's relation gives the expansion, at the volume of 0 K. Further anharmonicity and magnetic disorder are left out. For 50 simple crystals at 300 K, PBEsol and r²SCAN were typically 5–10% off measurement, and one time in ten a quarter off (Adachi, 2009; Corruccini and Gniewek, 1961; others). The DFT code gives the forces and stresses. Our own scripts take the compliance and the phonons by finite differences, and sum over the modes. Learned potentials, on structures that they relaxed, usually guide the choice of wavevectors and swelling.", "caveats": ["Learned potentials only chose its wavevectors and screened its stability.", "This first-order formula was chosen here over the full quasi-harmonic one because it matched measured expansions better, and this crystal may have been among those compared."]}, "caution": "Some of these results are doubtful; see the notes after them.", "values": {"mean_linear_thermal_expansion_at_300_K_by_r²SCAN+rVV10_in_10⁻⁶/K": 4.4, "mean_linear_thermal_expansion_from_300_to_1000_K_by_r²SCAN+rVV10_in_10⁻⁶/K": 4.6, "mean_Grüneisen_parameter_at_300_K_by_r²SCAN+rVV10": 0.48, "thermal_pressure_coefficient_at_300_K_by_r²SCAN+rVV10_in_MPa/K": 0.55, "Reuss_bulk_modulus_at_300_K_by_r²SCAN+rVV10_in_GPa": "42.0 (and 42.7 at 0 K without vibrations)", "heat_capacity_at_constant_pressure_at_300_K_by_r²SCAN+rVV10_in_J/(K·mol_of_atoms)": 24.4, "volume_at_300_K_with_vibrations_by_r²SCAN+rVV10_in_Å³_per_atom": "34.81 (and 34.65 without them)", "mean_linear_thermal_expansion_at_300_K_in_the_full_quasi-harmonic_approximation_by_r²SCAN+rVV10_in_10⁻⁶/K": 4.6, "share_of_the_positive_part_of_the_expansion_at_300_K_that_modes_with_a_negative_Grüneisen_parameter_cancel_by_r²SCAN+rVV10_in_%": 56}, "structure": {"cell": {"a": 6.52}, "sites": [["Cd", "4a", 0, 0, 0], ["Te", "4c", 0.25, 0.25, 0.25]], "relaxed_in": "r²SCAN+rVV10", "starting_structure": "a measured one from the Crystallography Open Database"}, "notes_on_the_results": {"notes": ["Thermal expansion, quasi-harmonic to first order, in the DFT code with r²SCAN+rVV10. The phonons are frozen waves at 6 special wavevectors, in supercells of up to 12 atoms, with the crystal pulled and pushed by up to 0.8%. The wavevectors were chosen by the learned potentials PET-OMAD and PET-MAD, which give 6.5 and 5.8 × 10⁻⁶/K for the mean coefficient, on structures that the potentials relaxed and DFT didn't. In our tests such a set typically missed a denser one's mean coefficient by 1%, and one time in ten by 4%.", "At 300 K the mean linear coefficient is 4.4 × 10⁻⁶/K. The mean coefficient is 2.1 at 100 K, 3.9 at 200 K, 4.5 at 400 K, 4.6 at 500 K, 4.7 at 700 K, 4.7 at 1000 K and 4.7 at 1300 K, and averages 4.6 from 300 to 1000 K. The modes and the stiffness are kept as at 0 K, so a real crystal's coefficient usually rises further when hot.", "At 300 K the coefficient is the mean Grüneisen parameter, 0.48, times the heat capacity, 1.17 J/(K cm³), over three times the bulk modulus, 42.3 GPa by Reuss's bound, all at the volume that zero-point motion gives at 0 K. The first two multiply to the thermal pressure coefficient, by which the pressure rises at fixed volume: 0.55 MPa/K. The full quasi-harmonic approximation, which lets the crystal soften as it swells and here, as a simplification, takes each frequency as a straight line in the strain, gives 4.6 × 10⁻⁶/K, and in insulators tends to overshoot.", "The lowest third of the modes, at 36 cm⁻¹ on average and with 58% of their kinetic energy on Cd, have a Grüneisen parameter of −1.75, and add −5.5 × 10⁻⁶/K to the mean coefficient. For the middle third (117 cm⁻¹, 50% on Cd) those are 1.40 and 4.3, and for the highest (149 cm⁻¹, 58% on Te) 1.85 and 5.6. In our test, a finer set of wavevectors typically moved such a parameter by under 0.1, but by up to 0.4, and a frequency by up to 6%.", "Modes with a negative Grüneisen parameter, which stiffen as the crystal swells, take 5.5 × 10⁻⁶/K from the mean coefficient, which is 56% of what the rest adds. They lie at 35 cm⁻¹ on average, with 58% of their kinetic energy on Cd.", "Zero-point motion changes the static crystal's volume by +0.26%, and warming to 300 K by a further +0.20%, which makes 34.81 Å³ per atom. That takes the bulk modulus from the static crystal's 42.7 GPa to 42.0. The heat capacity at 300 K is 24.4 J/(K·mol of atoms) at constant volume, and 24.4 at constant pressure.", "The calculated modes' frequencies follow, in cm⁻¹ at the volume of 0 K, with each one's Grüneisen parameter under an even pressure in brackets. At q = (1/6, 1/6, 1/6), which stands for 7.4% of the zone: 2 × 18 (−1.37), 49 (1.12), 2 × 141 (1.85), 162 (1.28). At L, which stands for 3.7% of the zone: 2 × 27 (−3.45), 107 (0.56), 2 × 144 (1.96), 146 (1.78). At q = (1/2, 1/6, 1/6), which stands for 22.2% of the zone: 31 (−2.07), 37 (−0.84), 80 (1.17), 143 (1.97), 144 (1.93), 156 (1.35). At q = (1/2, 1/2, 1/6), which stands for 22.2% of the zone: 31 (−2.28), 43 (−0.87), 95 (0.97), 142 (1.71), 143 (1.98), 153 (1.76). At q = (5/6, 1/6, 1/6), which stands for 22.2% of the zone: 33 (−3.32), 43 (−1.60), 111 (1.30), 137 (1.42), 147 (2.05), 151 (1.94). At q = (5/6, 1/2, 1/6), which stands for 22.2% of the zone: 39 (−1.70), 49 (−1.00), 108 (1.20), 132 (1.54), 147 (2.03), 154 (1.91). Here q is in the reciprocal axes of the conventional cell.", "In DFT the crystal is stable at the wavevectors that were calculated, near the volume that zero-point motion gives it, and hasn't been tested elsewhere. It is stable throughout the zone in the learned potentials PET-OMAD, PET-MAD and PET-OMat, on structures that the potentials relaxed and DFT didn't. Left out are defects, melting and other changes of phase, and any anharmonicity beyond the modes' shift with strain."], "on_the_method": {"caveats": ["The wavevectors were chosen by the learned potentials PET-OMAD and PET-MAD, which give 6.5 and 5.8 × 10⁻⁶/K for the mean coefficient, on structures that the potentials relaxed and DFT didn't. In our tests such a set typically missed a denser one's mean coefficient by 1%, and one time in ten by 4%.", "For the middle third (117 cm⁻¹, 50% on Cd) those are 1.40 and 4.3, and for the highest (149 cm⁻¹, 58% on Te) 1.85 and 5.6. In our test, a finer set of wavevectors typically moved such a parameter by under 0.1, but by up to 0.4, and a frequency by up to 6%."]}}, "run_times": {"this_calculation": ["The learned potential PET-OMAD, relaxation, and quasi-harmonic phonons in supercells (2-atom unit cell): 19 s on 4 vCPUs (AMD EPYC).", "The learned potential PET-MAD, relaxation, and quasi-harmonic phonons in supercells (2-atom unit cell): 26 s on 4 vCPUs (AMD EPYC).", "The learned potential PET-OMat, relaxation, and quasi-harmonic phonons in supercells (2-atom unit cell): 19 s on 4 vCPUs (AMD EPYC).", "r²SCAN+rVV10 single point, 10 runs: from 6 s (2 atoms, 7×7×7 k-mesh) to 89 s (4 atoms, 168 k-points) on 4 vCPUs (Intel Xeon), summing to 6.5 min.", "r²SCAN+rVV10 single point, 34 runs (12 atoms): from 59 s (64 k-points) to 5.0 min (4×4×4 k-mesh) on 16 vCPUs (Intel Xeon), summing to 79 min.", "Together these used 22 vCPU-hours."]}}